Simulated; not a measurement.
{"formula": "La2PdSn3", "space_group": "Cm", "property": "Bader charges", "method": {"name": "r²SCAN, with Bader's analysis of the density", "program": "our DFT code", "known_error": "In our tests on over 100 crystals, our DFT code's and VASP's mean charges of an element differed by 0.01 e in the median, and by about 0.3 e at most, in perchlorates, where our DFT code's match a calculation with all the electrons."}, "notes": ["Sites are numbered by element in the order of the structure's list, and are given only where an element's atoms differ by 0.05 e or more.", "A Bader charge is not an oxidation state: in a salt it's usually smaller, and in an alloy it also counts how the atoms share the space.", "Our own script averages the atoms' charges, and gives any maximum of the density on a bond between two like atoms of a non-metal or metalloid to those atoms.", "Electrons between the atoms, as in an electride, count as an atom's unless the density has a maximum there.", "The values leave out spin–orbit coupling."], "values": {"mean_charges_e": {"La": 1.36, "Pd": -1.01, "Sn": -0.57}, "charges_of_unlike_sites_e": {"Sn1": -0.66, "Sn2": -0.59, "Sn3": -0.47}, "mean_basin_volumes_Å3": {"La": 24.5, "Pd": 24.5, "Sn": 29.0}}, "structure": {"cell": {"a": 11.638, "b": 4.746, "c": 7.654, "beta": 130.59}, "sites": [["La", "2a", 0, 0, 0], ["La", "2a", 0.1163, 0, 0.6359], ["Pd", "2a", 0.3832, 0, 0.2128], ["Sn", "2a", 0.3878, 0, 0.5815], ["Sn", "2a", 0.6772, 0, 0.4099], ["Sn", "2a", 0.7437, 0, 0.0669]], "relaxed_in": "r²SCAN", "starting_structure": "a calculated one from the Alexandria database"}, "ground_state": {"method": "r²SCAN", "program": "our DFT code", "energy_above_hull_meV_per_atom": 64, "magnetic_order": "none"}, "run_times": {"this_property": ["Our DFT code, r²SCAN single point with Bader charges (6 atoms, 576 k-points): 55 s on 4 vCPUs (AMD EPYC)."]}}